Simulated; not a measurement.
{"formula": "TmPO4", "space_group": "I4_1/amd", "property": "lattice thermal conductivity", "of": {"temperature_K": 600}, "method": {"name": "the phonons' Boltzmann equation with three-phonon, four-phonon and isotope scattering, and wave-like tunnelling between branches, on forces from r²SCAN", "program": "Our DFT code, phono3py 4.13 and FourPhonon 1.3, with our own scripts for the force constants", "known_error": "In our test of r²SCAN near 300 K on 44 crystals that are bonded in three dimensions, it lay typically 13% above single crystals' measured values and 50% above polycrystals', and one in ten was off by a factor of 2."}, "notes": ["The conductivity is a mean over directions, for the perfect lattice as it is at 0 K, whether or not that survives to this temperature.", "The force constants were fitted to the forces in 76 randomly displaced supercells, with Born charges found by perturbation theory in our DFT code with r²SCAN.", "The strongest bonds set the cubic forces' share, which says little of a loosely held atom.", "The carriers' medians are weighted by the heat that each mode carries, and that of the free path needn't be the product of the other two. These medians follow whichever modes still carry the heat, so more scattering can raise them.", "Branches are counted from the lowest at each wavevector.", "The phonons' mesh has 686 wavevectors, and a listed mode's share of the heat is that of all its equivalent wavevectors together. The modes nearest Γ also stand for the longer waves that the mesh misses, so their shares, and those of the lowest frequencies, depend on the mesh.", "Tunnelling between branches is in the conductivity, and is left out of the shares of the heat and of the medians.", "The 4f levels of Tm, which scatter phonons and hold heat in a real crystal, are left out.", "Wavevectors q are in the reciprocal axes of the conventional cell.", "Our tests of these vibrations against measurement had no crystal with a partly filled 4f shell in the core.", "The remaining notes are on the crystal's structure and ground state.", "Tm is calculated as trivalent, with its 4f electrons held in the core, so their moment and levels are left out. Its PAW file is pslibrary's, regenerated with an added f projector that was set by agreement with VASP.", "Tm's empty 4f level may really lie below the conduction band, and narrow the gap.", "The gap in r²SCAN is usually too narrow, unless a real 4f level lies inside it."], "caution": "The crystal's structure or ground state is in some doubt; see the notes after the results.", "values": {"conductivity_W_per_m_K": 7.8, "conductivity_by_axis_W_per_m_K": {"a": 7.0, "b": 7.0, "c": 9.3}, "isotopically_pure_conductivity_W_per_m_K": 7.8, "conductivity_in_100_nm_grains_W_per_m_K": 5.4, "conductivity_by_axis_within_one_100_nm_grain_W_per_m_K": {"a": 4.9, "b": 4.9, "c": 6.2}, "frequency_below_which_heat_is_carried_in_100_nm_grains_cm-1": {"50%": 83, "90%": 286}, "percent_of_heat_by_the_lowest_three_branches_in_100_nm_grains": 73, "lattice_thermal_diffusivity_mm2_per_s": 2.5, "isochoric_heat_capacity_MJ_per_m3_K": 3.13, "heat_carriers": {"median_free_path_nm": 35, "median_speed_km_per_s": 3.4, "median_lifetime_ps": 11, "percent_of_heat_capacity_that_carries_half_the_heat": 0.92}, "frequency_below_which_heat_is_carried_cm-1": {"50%": 72, "90%": 177}, "percent_of_heat_by_frequency_cm-1": {"0 to 50": 24, "50 to 100": 49, "100 to 150": 12, "150 to 200": 6, "200 to 250": 1, "250 to 300": 0, "300 to 350": 1, "350 to 400": 1, "over 400": 5}, "percent_of_heat_by_branch": {"1": 37, "2": 22, "3": 22, "4": 1, "5": 3, "6": 2, "7 to 36": 12}, "modes_that_carry_the_most_heat": [{"branch": 3, "at": "q = (1/7, 0, 1/7)", "equivalent_wavevectors": 8, "frequency_cm-1": 75, "speed_km_per_s": 6.8, "lifetime_ps": 14, "percent_of_heat": 5.0}, {"branch": 1, "at": "q = (1/7, 0, 0)", "equivalent_wavevectors": 4, "frequency_cm-1": 13, "speed_km_per_s": 1.9, "lifetime_ps": 260, "percent_of_heat": 3.7}, {"branch": 1, "at": "q = (1/7, 0, 1/7)", "equivalent_wavevectors": 8, "frequency_cm-1": 32, "speed_km_per_s": 3.3, "lifetime_ps": 41, "percent_of_heat": 3.6}, {"branch": 3, "at": "q = (0, 0, 1/7)", "equivalent_wavevectors": 2, "frequency_cm-1": 63, "speed_km_per_s": 7.7, "lifetime_ps": 23, "percent_of_heat": 3.3}, {"branch": 2, "at": "q = (1/7, 0, 0)", "equivalent_wavevectors": 4, "frequency_cm-1": 26, "speed_km_per_s": 3.6, "lifetime_ps": 58, "percent_of_heat": 3.1}, {"branch": 3, "at": "q = (1/7, 1/7, 1/7)", "equivalent_wavevectors": 8, "frequency_cm-1": 82, "speed_km_per_s": 6.4, "lifetime_ps": 11, "percent_of_heat": 3.1}, {"branch": 3, "at": "q = (1/7, 0, 0)", "equivalent_wavevectors": 4, "frequency_cm-1": 48, "speed_km_per_s": 6.6, "lifetime_ps": 15, "percent_of_heat": 2.6}, {"branch": 1, "at": "q = (2/7, 1/7, 1/7)", "equivalent_wavevectors": 16, "frequency_cm-1": 55, "speed_km_per_s": 3.8, "lifetime_ps": 13, "percent_of_heat": 2.2}], "heat_capacity_weighted_anharmonic_linewidth_percent_of_frequency": 2.2, "cubic_forces_at_classical_thermal_displacements_percent_of_harmonic": 18, "four_phonon_percent_of_heat_carrying_phonons_scattering": 9, "tunnelling_percent_of_conductivity": 6}, "structure": {"origin_choice": 2, "cell": {"a": 6.803, "c": 5.947}, "sites": [["Tm", "4a", 0, 0.75, 0.125], ["P", "4b", 0, 0.25, 0.375], ["O", "16h", 0, 0.0735, 0.2129]], "relaxed_in": "r²SCAN", "starting_structure": "a measured one from the Crystallography Open Database"}, "ground_state": {"method": "r²SCAN", "program": "our DFT code", "energy_above_hull_meV_per_atom": 0, "magnetic_order_without_4f_moments": "none"}, "notes_on_the_results": {"notes": ["The conductivity would be 13% higher without four-phonon scattering, and 1% higher in the relaxation-time approximation.", "Our own correction for the longest sound waves, which phono3py's mesh samples poorly, gives 13% of the conductivity.", "The grains' walls are taken to scatter every phonon. The conductivity in grains includes 0.44 W/(m K) of tunnelling, which was calculated again with the walls' scattering added to the modes' widths. The values by axis within one grain include tunnelling.", "Tunnelling isn't calculated again for the mean values without four-phonon scattering and with one isotope of each element, but is held at 0.44 W/(m K).", "By the fitted force constants, the lowest optical mode at Γ is 122 cm⁻¹, moving the atoms mostly perpendicular to c, with 100% of its kinetic energy on O; and the lowest mode of the waves that double the cell, at the zone-boundary point q = (0, 0, 1), is 63 cm⁻¹, moving the atoms mostly perpendicular to c, with 77% of its kinetic energy on Tm and 15% on O. A mode can be low because its atoms are heavy, so these shares needn't show which atom is held most loosely.", "A separate calculation of its harmonic spectrum, by frozen waves, found no imaginary mode at its own wavevectors.", "The remaining notes are on the crystal's structure and ground state.", "Learned potentials relaxed some other structures of this formula and put them higher, and DFT didn't calculate them, so one may still be lower."]}, "run_times": {"this_property": ["Drawing of randomly displaced supercells: 2 s on 4 vCPUs (AMD EPYC).", "Our DFT code, r²SCAN single point, 42 runs: from 10 s (36 atoms, 2×2×2 k-mesh) to 23 s (48 atoms, 9 k-points) on 4 vCPUs, summing to 13 min.", "Our DFT code, r²SCAN single point, 38 runs: from 8 s (60 atoms, 2×2×2 k-mesh) to 14 s (60 atoms, 12 k-points) on 16 vCPUs (AMD EPYC), summing to 6.5 min.", "Our DFT code, r²SCAN DFPT permittivity and Born charges with their ground state (12 atoms, 4×4×4 k-mesh): 43 s on 4 vCPUs (AMD EPYC).", "phono3py and FourPhonon, phonon Boltzmann transport with three-phonon scattering and randomly sampled four-phonon processes, after a fit of force constants to given forces (12 atoms, 686 three-phonon q-points): 3.7 min on 16 vCPUs (AMD EPYC).", "Together these used 3.6 vCPU-hours."]}}